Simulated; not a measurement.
{"formula": "SrYSi2", "space_group": "Amm2", "property": "a calculation that gave no result", "of": {"calculation": "magnetocrystalline anisotropy", "settings": {"functional": "r2SCAN", "self-consistent": false}}, "method": {"name": "magnetocrystalline anisotropy, for the crystal as relaxed in r²SCAN", "program": "dft"}, "caution": "The crystal's structure or ground state is in some doubt; see the notes after the results.", "structure": {"cell": {"a": 3.908, "b": 4.477, "c": 11.213}, "sites": [["Sr", "2a", 0, 0, 0], ["Y", "2b", 0.5, 0, 0.2801], ["Si", "2a", 0, 0, 0.7209], ["Si", "2b", 0.5, 0, 0.5868]], "relaxed_in": "r²SCAN", "starting_structure": "a calculated one from the Open Quantum Materials Database"}, "ground_state": {"method": "r²SCAN", "program": "dft", "energy_above_hull_meV_per_atom": 103, "magnetic_order": "antiferromagnetic"}, "notes_on_the_results": {"notes": ["The anisotropy is not settled, since the spins' response to spin–orbit coupling could not be solved.", "The remaining notes are on the crystal's structure and ground state.", "Only some starts reach its moments, and DFT often gives such a metal moments that the real one lacks, so this one's may not be real."]}, "run_times": {"this_calculation": ["r²SCAN single point with force-theorem magnetic anisotropy, stopped by an error, 2 runs (8 atoms, 200 k-points, spin-polarised): 89 to 99 s each on 16 vCPUs."]}}